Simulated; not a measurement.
{"material": "amorphous Si₇₂Y₂₈ oxynitride with 23% N", "nominal_atomic_percent": {"N": 14.38, "O": 48.14, "Si": 26.98, "Y": 10.49}, "how_its_cells_were_made": "The learned potential PET-MAD-S 1.6 cooled 6 melts of about 102 atoms (starting temperature 3800 to 4300 K) at 83 to 95 K/ps, with its pressure corrected to DFT's, to 45% of their starting temperature, and then to 300 K in a few ps. VASP, in r²SCAN+rVV10 without spin, then relaxed each glass's atoms and volume at 0 K. Springs kept the hot anions from pairing. So fast a quench leaves more disorder than a real glass has, and the composition may really crystallise or unmix.", "cell": "Number 5 of 6. One cell's values scatter about the glass's.", "atoms_in_the_cell": {"N": 15, "O": 50, "Si": 28, "Y": 11}, "structure": {"method": "A learned potential's quench, last relaxed in r²SCAN+rVV10 by our DFT code.", "cubic_cell_side_angstrom": 11.094, "positions_angstrom": {"N": [[1.17, 9.49, 5.72], [5.16, 7.19, 0.25], [3.15, 6.05, 5.96], [1.54, 2.93, 10.04], [9.59, 9.8, 1.4], [9.02, 4.99, 0.51], [1.82, 6.46, 3.79], [10.58, 6.64, 2.24], [3.61, 4.62, 0.48], [3.63, 4.54, 3.54], [7.42, 0.24, 1.05], [2.24, 2.63, 2.16], [9.63, 10.4, 4.24], [4.85, 7.0, 3.9], [6.9, 2.74, 8.38]], "O": [[4.64, 2.18, 4.76], [6.19, 8.52, 9.05], [11.05, 4.91, 5.79], [6.26, 5.1, 1.38], [3.38, 9.48, 3.92], [1.36, 7.71, 8.0], [7.5, 6.63, 4.58], [10.73, 3.93, 2.47], [9.94, 2.58, 6.78], [2.06, 7.4, 1.23], [5.36, 10.82, 2.66], [7.61, 2.9, 1.14], [9.73, 2.03, 10.63], [2.1, 5.7, 9.58], [3.49, 9.78, 6.74], [9.63, 4.75, 8.13], [7.35, 1.66, 3.49], [0.73, 4.81, 0.47], [9.6, 1.48, 2.39], [5.49, 0.37, 8.76], [2.81, 0.6, 9.16], [4.5, 1.05, 0.63], [4.95, 4.62, 7.54], [6.39, 8.94, 5.24], [8.13, 0.3, 8.71], [8.2, 4.69, 3.06], [10.41, 10.92, 6.75], [2.63, 8.49, 9.96], [5.96, 4.79, 9.96], [5.5, 9.72, 0.31], [1.13, 1.46, 7.45], [6.14, 4.32, 4.63], [7.32, 8.99, 2.66], [0.8, 9.55, 0.33], [8.5, 4.45, 5.71], [7.69, 8.66, 0.03], [0.01, 1.51, 4.75], [2.24, 3.02, 5.62], [0.57, 8.78, 2.91], [4.38, 2.78, 9.33], [0.42, 0.3, 9.52], [4.99, 2.93, 2.36], [3.12, 9.77, 1.29], [10.05, 8.19, 5.57], [3.95, 6.99, 8.35], [6.71, 0.34, 6.55], [5.69, 6.94, 6.54], [0.58, 0.19, 2.45], [3.96, 1.54, 7.1], [2.74, 0.54, 4.96]], "Si": [[6.04, 7.36, 5.0], [4.18, 1.33, 8.68], [10.93, 1.38, 6.43], [2.24, 8.8, 0.41], [3.32, 1.9, 5.69], [7.96, 9.65, 1.3], [7.97, 1.61, 2.03], [6.11, 8.37, 10.62], [10.41, 0.62, 3.54], [2.72, 9.99, 5.27], [1.39, 1.56, 9.13], [5.19, 5.5, 0.19], [4.39, 6.06, 7.07], [4.97, 3.51, 3.89], [3.45, 6.11, 4.28], [10.59, 9.74, 5.53], [5.58, 3.73, 8.75], [10.45, 5.18, 1.41], [0.07, 9.83, 1.75], [2.07, 4.45, 10.63], [2.5, 7.13, 9.01], [7.6, 4.97, 4.51], [7.75, 4.5, 1.5], [6.91, 1.08, 8.03], [9.82, 4.24, 6.64], [1.04, 7.21, 2.53], [3.54, 3.68, 1.93], [5.67, 0.09, 1.03]], "Y": [[0.97, 6.91, 5.96], [1.58, 9.95, 8.01], [9.22, 8.03, 3.46], [3.24, 0.59, 2.51], [8.67, 3.68, 9.7], [1.27, 4.01, 4.02], [6.97, 10.92, 4.42], [5.61, 9.45, 7.32], [9.44, 0.01, 10.26], [4.76, 8.57, 2.32], [0.3, 2.47, 0.98]]}}, "density": {"method": "The volume that VASP's r²SCAN+rVV10 gave after the learned potential's quench.", "known_error": "It was 4% from the measured density (root mean square) in 45 oxide glasses and dense films.", "g_per_cm3": 3.37}, "thermal_conductivity": {"method": "Calculated by the harmonic theory of Allen and Feldman, in r²SCAN+rVV10 without spin, by our plane-wave PAW DFT code. That relaxed the cell's atoms again at its volume, to 0.003 eV/Å, and found its force constants by perturbation theory, at 500 eV and Γ. They were interpolated to 4×4×4 wavevectors, with the long-ranged forces of the Born charges. A mode's diffusivity sums its couplings to the others by the heat flux, and we gave that sum's delta function a Gaussian's standard deviation of 1.4 meV, which is four spacings of the lower half of the modes. The modes have Bose–Einstein statistics, and the structure is frozen at every temperature. Anharmonicity, the long free paths of sound waves, any electrons' heat and a film's interfaces are left out.", "known_error": "It usually reads low, and it failed its check on films. For about 55 bulk oxide glasses at room temperature, it gave a median 0.8 of the measured value, and 0.65 to 1.1 for eight in ten. About a quarter of those were measured as diffusivities, which we multiplied by our own heat capacities. For 19 oxide and nitride films the median was 0.8 too, but that range was 0.5 to 1.6, and it predicted the changes between one laboratory's films no better than assuming none. In–Zn and In–Ga–Zn oxides read 0.45 to 0.75, and no oxide of Hf or Zr could be checked. Other temperatures are nearly unchecked, and the cold values can be much lower still, as Si₃N₄'s was at 100 K.", "at_300_k_w_per_m_k": 0.784, "along_x_y_and_z_at_300_k_w_per_m_k": [0.76, 0.829, 0.764], "by_temperature_w_per_m_k": {"100 K": 0.389, "150 K": 0.54, "200 K": 0.647, "250 K": 0.725, "300 K": 0.784, "400 K": 0.864, "500 K": 0.914, "600 K": 0.946}}, "dielectric_response": {"method": "Perturbation theory in r²SCAN+rVV10 by our DFT code, on a shifted 2×2×2 mesh, with the ions' part from the harmonic modes at Γ. One soft mode can dominate that part in a cell.", "known_error": "These weren't themselves checked against measurements. In 356 oxide cells both constants were a median 2% above those of a method in VASP, whose static constant erred by about 25% against measured oxides. That one was 1.6 to 1.8 times too high for five of nine films with much La or Zr, and only 0.4 to 0.6 of the four highest measured constants, those of Nb₂O₅, SrTa₂O₆, LaLuO₃ and a bismuth borate.", "electronic_dielectric_constant": 3.11, "static_dielectric_constant": 8.54, "mean_born_charges_e": {"N": -2.27, "O": -1.91, "Si": 3.23, "Y": 3.56}}, "run_times": ["r²SCAN+rVV10 relaxation, perturbation theory with a field and Allen–Feldman sums in our DFT code (104 atoms): 420 s on 16 vCPUs (AMD EPYC)."]}